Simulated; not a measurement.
{"formula": "Mn5VO12", "space_group": "C2/m", "property": "band gap", "method": {"name": "HSE06, without phonons or spin–orbit coupling", "program": "dft", "known_error": "In our tests on 44 magnetic insulators of 3d metals, HSE06 missed the measured gap, mostly an edge of absorption, by 0.7 eV on average, and was usually too wide."}, "notes": ["Whether the gap is direct is left open, since the calculated cell is nearly 3 copies of a smaller one, whose bands it folds together.", "HSE06 can hold up moments and open a false gap in a compound that is really a metal, as many with one d electron or a mixed valence are.", "The remaining notes are on the crystal's structure and ground state.", "r²SCAN+U+rVV10 can choose the wrong magnetic order, or give one to a crystal that really has none."], "caution": "The crystal's structure or ground state is in some doubt; see the notes after the results.", "structure": {"cell": {"a": 4.954, "b": 8.668, "c": 8.963, "beta": 79.86}, "sites": [["Mn", "2a", 0, 0, 0], ["Mn", "4g", 0, 0.3333, 0], ["Mn", "4h", 0, 0.1679, 0.5], ["V", "2d", 0, 0.5, 0.5], ["O", "4i", 0.2048, 0, 0.3938], ["O", "4i", 0.3679, 0, 0.8932], ["O", "8j", 0.2012, 0.3285, 0.3914], ["O", "8j", 0.1322, 0.1666, 0.1066]], "relaxed_in": "r²SCAN+U+rVV10 (U = 1.7 eV on Mn and 1 eV on V)", "starting_structure": "a calculated one from the Materials Project"}, "values": {"band_gap_eV": 2.45, "gap_type": null, "least_direct_gap_eV": null, "sizes_of_the_largest_moments_within_atomic_spheres_μB": {"Mn": 2.71, "V": 0.81}}, "ground_state": {"method": "r²SCAN+U+rVV10", "program": "dft", "energy_above_hull_meV_per_atom": 117, "band_gap_eV": 0.99, "magnetic_order": "ferromagnetic", "kind_of_order_is_decided_in_this_method": false}, "notes_on_the_results": {"notes": ["The remaining notes are on the crystal's structure and ground state.", "The magnetic order is undecided, since the lowest states are too close to rank with confidence."]}, "run_times": {"this_property": ["HSE06 single point with band energies (18 atoms, 60 k-points, bands at 10 k-points, spin-polarised): 75 s on 16 vCPUs (AMD EPYC)."]}}